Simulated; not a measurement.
{"formula": "Mg8NiZn2", "space_group": "C2/m", "property": "electric field gradients and quadrupole couplings", "method": {"name": "r²SCAN", "program": "our DFT code", "known_error": "In our tests on 74 crystals, 83 quadrupole couplings of various elements lay typically 10% from the measured ones, and within 25% four times in five, though small ones can be far off."}, "notes": ["The gradients are for atoms at rest. Vzz is the tensor's principal value of largest size. A coupling is the size of eQVzz/h, for the isotope's tabulated quadrupole moment Q (Stone, IAEA, INDC(NDS)-0833, 2021). A site's number counts its element's sites in the structure's order.", "The gradient at Ni is less sure than the known error says. In our repeats of gradients over 0.3 × 10²¹ V/m² that passed our other checks, our DFT code's and VASP's sizes differed by over a quarter at 17 of 48 sites of Ni and 12 of 44 of Ir, against 4% of all others."], "caution": "Some of these results are doubtful; see the notes after them.", "structure": {"cell": {"a": 15.233, "b": 4.597, "c": 6.493, "beta": 112.84}, "sites": [["Mg", "4i", 0.102, 0, 0.4258], ["Mg", "4i", 0.1574, 0, 0.9292], ["Mg", "4i", 0.3124, 0, 0.7441], ["Mg", "4i", 0.4813, 0, 0.2149], ["Ni", "2a", 0, 0, 0], ["Zn", "4i", 0.3192, 0, 0.3214]], "relaxed_in": "r²SCAN", "starting_structure": "a calculated one from the Alexandria database"}, "values": {"sites": {"Mg1": {"Vzz_1e21_V_per_m2": 1.92, "asymmetry": 0.52, "isotope": "25Mg", "quadrupole_coupling_size_MHz": 9.22, "highest_NQR_line_MHz": 2.64}, "Mg2": {"Vzz_1e21_V_per_m2": -0.6, "asymmetry": 0.11, "isotope": "25Mg", "quadrupole_coupling_size_MHz": 2.87, "highest_NQR_line_MHz": 0.858}, "Mg3": {"Vzz_1e21_V_per_m2": -0.42, "asymmetry": 0.68, "isotope": "25Mg", "quadrupole_coupling_size_MHz": 2.03, "highest_NQR_line_MHz": 0.566}, "Mg4": {"Vzz_1e21_V_per_m2": -0.98, "asymmetry": 0.85, "isotope": "25Mg", "quadrupole_coupling_size_MHz": 4.7, "highest_NQR_line_MHz": 1.27}, "Ni": {"Vzz_1e21_V_per_m2": 1.08, "asymmetry": 0.88, "isotope": "61Ni", "quadrupole_coupling_size_MHz": 4.22, "highest_NQR_line_MHz": 2.37}, "Zn": {"Vzz_1e21_V_per_m2": 1.75, "asymmetry": 0.97, "Vzz_axis": "towards a neighbouring Mg", "isotope": "67Zn", "quadrupole_coupling_size_MHz": 5.16, "highest_NQR_line_MHz": 1.37}}}, "ground_state": {"method": "r²SCAN", "program": "our DFT code", "energy_above_hull_meV_per_atom": 66, "magnetic_order": "none"}, "notes_on_the_results": {"notes": ["At Zn, a coarser mesh of k-points changes the gradient by 11%.", "At Mg1, Mg2, Mg3, Mg4 and Ni, a coarser mesh of k-points may change the gradient by up to a quarter, or by 0.04 × 10²¹ V/m² where it is small.", "Where the asymmetry is near 1, Vzz's sign and axis say little."]}, "run_times": {"this_property": ["Our DFT code, r²SCAN single point with electric field gradients, 2 runs (11 atoms): 11 s (480 k-points) and 26 s (960 k-points) on 16 vCPUs (AMD EPYC)."]}}